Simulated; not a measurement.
{"formula": "Hf5Mn4Rh", "space_group": "P4/mmm", "property": "magnetocrystalline anisotropy and orbital moments", "method": {"name": "r²SCAN with spin–orbit coupling, in the projected form, by second variation, summed by tetrahedra", "program": "dft", "known_error": "On 20 ferromagnetic metals in our tests, given their measured structures and orders, it had the measured easy direction for 16 and the anisotropy constant within a factor of two for 10, but another order can reverse its sign. r²SCAN has no unique form for spins that can tilt. On 60 random magnets with small cells, in the DFT code but with smearing, older PAW data and coarser k-meshes, the spin–orbit part in its multicollinear form, which we trust less, differed from the projected form's by a median of 21%, and had the other sign for 6. In the projected form, second variation came within 10% of self-consistent runs for 56 of the 58 of those that had both."}, "notes": ["With so heavy an element, second variation can be a third off a self-consistent result.", "The anisotropy is for 0 K, and includes the dipolar energy. We haven't tested the orbital moments against measurements.", "The remaining notes are on the crystal's structure and ground state.", "r²SCAN can give a metal moments that are too large, or that the real one lacks, and can choose the wrong order.", "r²SCAN's large moments on Mn made several metals' volumes over 5% too large in our tests."], "values": {"anisotropy_constant_MJ_per_m3": -1.43, "anisotropy_energy_meV_per_magnetic_atom": -0.74, "easy_plane_at_right_angles_to": "c", "direction_is_clear_of_the_k_point_error": true, "orbital_moments_μB": {"spins along c": {"Hf2": -0.034, "Hf3": -0.003, "Mn1": -0.04, "Mn2": 0.005}, "spins along a": {"Hf2": -0.031, "Hf3": -0.002, "Mn1": -0.036, "Mn2": 0.009}}}, "structure": {"cell": {"a": 3.192, "c": 16.241}, "sites": [["Hf", "1a", 0, 0, 0], ["Hf", "2g", 0, 0, 0.2099], ["Hf", "2g", 0, 0, 0.3969], ["Mn", "2h", 0.5, 0.5, 0.1027], ["Mn", "2h", 0.5, 0.5, 0.3035], ["Rh", "1d", 0.5, 0.5, 0.5]], "relaxed_in": "r²SCAN", "starting_structure": "a calculated one from the Alexandria database"}, "ground_state": {"method": "r²SCAN", "program": "dft", "energy_above_hull_meV_per_atom": 88, "magnetic_order": "antiferromagnetic"}, "notes_on_the_results": {"notes": ["In the calculated order, spins are parallel out to 3.19 Å, and opposed in all of the Mn1–Mn1 pairs at 3.34 Å and in none at 4.51 Å. An element's sites are numbered as they come in the structure. The real crystal's pattern can be another.", "Spin–orbit coupling is added to the collinear state by second variation. In r²SCAN the spin moments within atomic spheres are Hf2 ±0.20, Mn1 ±3.02, Mn2 ±0.04 μB.", "The spins lie in the plane at right angles to c. Along c they cost 0.74 meV per magnetic atom more, so K = −1.43 MJ/m³, to within about 0.21 from the k-points and how they are summed.", "In meV per magnetic atom, the energy along a less that along c is made of −0.44 from spin–orbit coupling in second variation with smearing, −0.22 from removing the smearing and −0.08 from the dipolar fields between the atoms (without a sample's shape). Half the change in each element's spin–orbit energy is Hf −0.17, Mn +0.01, Rh +0.06. That splits what two elements cause together equally between them, and would add up to the first part if second order were exact. Here the shares add up to −0.10, which is far from it, so they are at best a rough guide to which element causes the anisotropy.", "Orbital moments are means over a site's atoms, projected on orthogonalised (Löwdin) atomic orbitals, in second variation, and positive where parallel to the atom's spin.", "The dipolar part is summed over the spin density of the run without spin–orbit coupling. It leaves out each atom's field on itself, taking an atom to be all the points that lie nearest to it. With touching spheres as the atoms, it would be −0.07 meV per magnetic atom, in place of −0.08.", "In its projected form, r²SCAN sees the spin density only along the direction that is being tested, so a tilt of the spins away from that direction has no exchange field.", "By the DFT code's own check, second variation's spin–orbit part may be off even in sign, through terms of higher order in the coupling or too coarse a k-mesh.", "The finest k-mesh has 7,776 points. The directions' energies are summed on it by tetrahedra, which have no smearing but converge more slowly with the k-mesh. The density, the spin and orbital moments and the elements' shares have a Gaussian smearing of 0.1 eV. The PAW data and the cutoff, of 528 eV, are the defaults of the DFT code."]}, "run_times": {"this_property": ["r²SCAN single point (10 atoms, 288 k-points, spin-polarised): 56 s on 8 vCPUs (Intel Xeon).", "NumPy and SciPy, dipolar sum over the spin density: 5 s on 8 vCPUs (Intel Xeon).", "r²SCAN single point with force-theorem magnetic anisotropy, continued from the converged state, 2 runs (10 atoms, 288 k-points, spin-polarised): 5.3 min (2,304-point k-mesh for the non-self-consistent bands) and 9.5 min (7,776-point k-mesh for the non-self-consistent bands) on 8 vCPUs (Intel Xeon).", "Together these used 2.1 vCPU-hours."]}}